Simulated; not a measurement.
{"formula": "Ti2VS6", "space_group": "P-1", "property": "magnetic ground state among collinear orders", "method": {"name": "r²SCAN+rVV10", "program": "dft", "known_error": "On metals of V to Ni other than oxides and halides in our tests, it told rightly whether a magnet has a net moment or is an antiferromagnet in 82 of 96, made strong magnets' net moments 14% too large on average, and gave moments to 13 of 22 that have no magnetic order. Its competing phases and elements may have used any of our builds. Put on one zero, their energies agreed within 0.13 meV per atom in nine of ten, but about one magnetic run in fifty ended in another state."}, "notes": ["The moments are spins alone, and a site's is that within a sphere whose radius is about 0.4 of its atom's shortest bond.", "A label such as Ti2 counts that element's sites, in the structure's order.", "The polarisation is averaged over about 0.1 eV.", "Moments that are too large can reverse the polarisation's sign, as they do in iron.", "In our tests, without rVV10, r²SCAN made most magnetic metals' net moments too large, a few by over half. A weak moment can be several times too large, and even a large one may not be real."], "caution": "Some of these results are doubtful; see the notes after them.", "values": {"magnetic_order": "ferromagnetic", "kind_of_order_is_decided_in_this_method": false, "net_moment_μB_per_formula_unit": 1.0, "magnetisation_T": 0.069, "site_moments_μB": {"Ti2": 0.04, "Ti1": 0.03, "V": 0.97, "S6": -0.04, "S4": -0.04, "S3": -0.06}, "spin_polarisation_at_fermi_level_percent": 95, "list_of_orders_from_another_structure_or_filling": [{"order": "parallel spins", "energy_meV_per_magnetic_atom": 0}, {"order": "spins opposed in none of the V–V pairs at 3.35 Å, all at 6.66 Å and all at 8.19 Å", "energy_meV_per_magnetic_atom": 0.6}, {"order": "spins opposed in none of the V–V pairs at 3.35 Å, none at 6.66 Å and half at 8.19 Å", "energy_meV_per_magnetic_atom": 8.6}, {"order": "spins opposed in none of the V–V pairs at 3.35 Å, all at 6.66 Å and none at 8.19 Å", "energy_meV_per_magnetic_atom": 23}, {"order": "spins opposed in all of the V–V pairs at 3.35 Å, half at 6.66 Å and none at 8.19 Å", "energy_meV_per_magnetic_atom": 45}]}, "structure": {"cell": {"a": 6.671, "b": 6.741, "c": 8.183, "alpha": 90.27, "beta": 107.27, "gamma": 104.8}, "sites": [["Ti", "2i", 0.1617, 0.4073, 0.1598], ["Ti", "2i", 0.1761, 0.9216, 0.1823], ["V", "2i", 0.4928, 0.7244, 0.4934], ["S", "2i", 0.1061, 0.901, 0.8601], ["S", "2i", 0.1101, 0.4046, 0.862], ["S", "2i", 0.225, 0.4317, 0.478], ["S", "2i", 0.2383, 0.9326, 0.475], ["S", "2i", 0.4442, 0.2364, 0.1981], ["S", "2i", 0.447, 0.7354, 0.2017]], "relaxed_in": "r²SCAN+rVV10", "starting_structure": "a calculated one from the Alexandria database"}, "ground_state": {"method": "r²SCAN+rVV10", "program": "dft", "energy_above_hull_meV_per_atom": 26}, "notes_on_the_results": {"notes": ["By their coarse meshes of k-points, the list's energies can be several meV off.", "The runs in the list of orders had another structure, spin state or filling of the orbitals than the ground state, so their energies don't measure the coupling of its spins.", "The crystal's relaxation began in space group C2/m with 9 atoms in the primitive cell, and didn't keep that symmetry.", "The magnetic order is undecided, since an order that lay near or below parallel spins in rougher runs has no final run on this structure. The values are for the lowest that has one.", "This is the lowest state found from 14 collinear starts. The list's distances and energies, per V, are from rougher runs with fewer k-points, on the structure to which parallel spins first relaxed. With the two compared states relaxed and with the full k-points, the best other state (spins opposed in half of the pairs at 3.35 Å, 3/4 at 6.66 Å and none at 8.19 Å) lies 6.9 meV per V higher. The best other state turns over less often than the simplest orders do, as with two layers up and two down, or unevenly, as with one spin in four. Against parallel spins, the lowest of the simplest lies at +24 meV per V in the rougher runs. The list leaves out further states, from +24 up.", "Parallel spins gain 48 meV per V by a distortion that changes the crystal's symmetry, to which an opposed order led.", "Another order, which lay 0.6 meV per V above parallel spins in the rougher runs, has no final run on this state's structure. So their lead may be smaller.", "The minority spin has a gap of 0.23 eV, with the Fermi level within 0.05 eV of its lower edge.", "The ground state's bands, in r²SCAN+rVV10, touch or overlap only slightly, and that functional can close a real gap."]}}